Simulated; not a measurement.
{"formula": "Ce6Pd12In5", "space_group": "P6_3/mcm", "property": "Bader charges", "method": {"name": "r²SCAN, with Bader's analysis of the density", "program": "our DFT code", "known_error": "In our tests on over 100 crystals, our DFT code's and VASP's mean charges of an element differed by 0.01 e in the median, and by about 0.3 e at most, in perchlorates, where our DFT code's match a calculation with all the electrons."}, "notes": ["Sites are numbered by element in the order of the structure's list, and are given only where an element's atoms differ by 0.05 e or more.", "A Bader charge is not an oxidation state: in a salt it's usually smaller, and in an alloy it also counts how the atoms share the space.", "Our own script averages the atoms' charges, and gives any maximum of the density on a bond between two like atoms of a non-metal or metalloid to those atoms.", "Electrons between the atoms, as in an electride, count as an atom's unless the density has a maximum there.", "The remaining notes are on the crystal's structure and ground state.", "r²SCAN leaves the 4f electron of trivalent Ce at the Fermi level, which can make an insulator a metal. A partly filled 4f shell has several states in r²SCAN, and a calculation can end in one that is up to 0.1 eV per atom above the lowest.", "r²SCAN can give a metal moments that are too large, or that the real one lacks, and can choose the wrong order."], "caution": "The crystal's structure or ground state is in some doubt; see the notes after the results.", "values": {"mean_charges_e": {"Ce": 1.49, "Pd": -0.85, "In": 0.25}, "charges_of_unlike_sites_e": {"Pd1": -1.34, "Pd2": -1.13, "Pd3": -0.71, "Pd4": -0.81, "In1": 0.45, "In2": 0.12}, "mean_basin_volumes_Å3": {"Ce": 20.3, "Pd": 21.4, "In": 20.0}}, "structure": {"cell": {"a": 8.273, "c": 16.175}, "sites": [["Ce", "12k", 0.2772, 0, 0.1219], ["Pd", "2a", 0, 0, 0.25], ["Pd", "2b", 0, 0, 0], ["Pd", "8h", "1/3", "2/3", 0.1671], ["Pd", "12k", 0.3875, 0, 0.5722], ["In", "4d", "1/3", "2/3", 0], ["In", "6g", 0.6326, 0, 0.25]], "relaxed_in": "r²SCAN", "starting_structure": "a calculated one from the Materials Project"}, "ground_state": {"method": "r²SCAN", "program": "our DFT code", "energy_above_hull_meV_per_atom": 13, "magnetic_order": "ferrimagnetic", "kind_of_order_is_decided_in_this_method": false}, "notes_on_the_results": {"notes": ["The remaining notes are on the crystal's structure and ground state.", "The magnetic order is undecided, since the lowest states are too close to rank with confidence."]}, "run_times": {"this_property": ["Our DFT code, r²SCAN single point with Bader charges, with its SCF unconverged (46 atoms, 108 k-points, spin-polarised): 96 min on 16 vCPUs (Intel Xeon).", "Our DFT code, r²SCAN single point with Bader charges (46 atoms, 108 k-points, spin-polarised): 98 min on 32 vCPUs (Intel Xeon).", "Together these used 78 vCPU-hours."]}}